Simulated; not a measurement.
{"formula": "AgZn2GaSe4", "space_group": "I-42m", "property": "point defect", "of": {"defect": "Se vacancy"}, "method": {"name": "HSE06 supercell at one k-point, with the atoms held where r²SCAN left them after a search in PBEsol, and corrected for its size", "program": "VASP 6.6.1, with our DFT code for the band gap and the permittivities, and pydefect 0.10.1 for the correction", "known_error": "Seven anion vacancies' levels were 0.5 eV from measured ones on average."}, "notes": ["Charges from +2 to −2 were calculated, in a supercell of 48 atoms whose images lie 10.8 Å apart. There, at one mean-value k-point, away from Γ, VASP relaxed 14 defect structures with PBEsol, and then, with r²SCAN, the best at each charge that the defect held. A relaxation stops, often at its first step in the second functional, once it is predicted to gain under 4 meV more in the first or 8 meV in the second, and that gain is counted. One that runs out of steps may have up to 50 meV left. The size correction (after Kumagai and Oba) uses a static permittivity of 10.0 to 10.1 by axis.", "VASP then ran HSE06 on six of the defect's structures and on the perfect cell, with the atoms held. Those are the states that were stable in r²SCAN or might become so, and the hybrid hasn't tested any other charge. The valence-band top is the perfect cell's highest level, moved by r²SCAN's step from its k-point to the true top, and the gap of 1.8 eV is HSE06's by our DFT code.", "Only the nearest neighbours are listed, so longer bonds may be left out.", "The remaining notes are on the crystal's structure and ground state.", "r²SCAN puts Cu's and Ag's filled d levels too high, so such a compound's gap is typically 0.6 to 1.1 eV too narrow, and can close."], "caution": "The crystal's structure or ground state is in some doubt; see the notes after the results.", "values": {"host_band_gap_eV": 1.84, "stable_charges": [2, 0], "transition_levels": [{"charges": "+2/0", "above_valence_band_eV": 0.87, "below_conduction_band_eV": 0.96}]}, "structure": {"cell": {"a": 5.823, "c": 11.212}, "sites": [["Ag", "2a", 0, 0, 0], ["Zn", "4d", 0, 0.5, 0.25], ["Ga", "2b", 0, 0, 0.5], ["Se", "8i", 0.2346, 0.2346, 0.3707]], "relaxed_in": "r²SCAN", "starting_structure": "a calculated one from the Materials Project"}, "ground_state": {"method": "r²SCAN", "program": "our DFT code", "energy_above_hull_meV_per_atom": 9, "magnetic_order": "none"}, "notes_on_the_results": {"notes": ["As the Fermi level rises through the gap, the defect's charge goes from +2 to 0. (+2/0) lies 0.87 eV above the valence-band top and 0.96 eV below the conduction-band bottom. It takes more than one electron at once (negative U), and there the charge +1 lies 0.41 eV higher. No negative state was found to be stable in the gap (though the crossing (0/−1) lies only 0.29 eV inside the conduction band).", "Counting from the valence-band top, the study from r²SCAN's energies, in the same gap, has (+2/0) at 0.71 eV.", "At a charge of +2, its nearest Ga (at first 2.42 Å away) moves about 0.65 Å outwards, its 2 nearest Zn (at first 2.47 Å away) move about 0.7 Å outwards, and its nearest Ag (at first 2.62 Å away) moves about 0.45 Å outwards. At a charge of 0, one Ag atom nearby moves 1.3 Å towards the site, and then has 1 Ga at 2.58 Å, 1 Zn at 2.76 Å and 2 Se at 2.91 to 3.11 Å.", "The remaining notes are on the crystal's structure and ground state.", "Learned potentials relaxed some other structures of this formula and put them higher, and DFT didn't calculate them, so one may still be lower."]}, "run_times": {"this_property": ["Our DFT code, r²SCAN single point (8 atoms, 75 k-points): 5 s on 4 vCPUs (Intel Xeon 6975P-C).", "Our DFT code, HSE06 single point (8 atoms, 75 k-points): 35 s on 16 vCPUs (AMD EPYC).", "Our DFT code, r²SCAN single point with band energies (8 atoms, 5×5×5 k-mesh, bands at 4 k-points): 9 s on 4 vCPUs (AMD EPYC).", "Our DFT code, r²SCAN DFPT Γ-point phonons, permittivity and Born charges with their ground state (8 atoms, 147 k-points, 8×8×8 k-mesh for the density and further k-points of its own for the field's response): 74 s on 16 vCPUs (AMD EPYC).", "pydefect, finite-size charge corrections, 26 runs: 2 to 4 s each on 4 vCPUs, summing to 67 s.", "Its runs, timed or not, include those on the perfect crystal, and the semilocal search for the defect's structures."]}}